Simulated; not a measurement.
{"film": "amorphous In–Ga–Zn oxide (In:Ga:Zn = 10:1:1)", "defect": "one added H", "method": "Plane-wave PAW DFT in VASP 6.6.1, with the potentials In_d, Ga_d_GW, Zn, O and H, at 450 eV, in a periodic amorphous cell of about 72 metal atoms, made self-consistent at the one k-point (¼, ¼, ¼). Each run begins with a rough one in PBEsol, which in a charged cell gives a BRMIX warning, as it starts from neutral atoms. Every run is a single point at a structure that r²SCAN relaxed in our DFT code, in a cell that a learned potential had quenched. A defect's structure is a minimum from a search about one site. It needn't be the lowest there, nor its charge the stable one. The cell has one defect for about 100 O, and a uniform background cancels any charge. Its O are matched to the perfect film's by the least movement, which also names any vacant site, and a distance from the defect is from the nearest of that site and its H. r²SCAN and LAK are meta-GGAs, and HSE06 is a screened hybrid. A shift is a core electron's binding energy, as XPS sees it, less its element's mean in the perfect cell. An initial-state shift has no hole, and is that of the depth of r²SCAN's 1s level, for the metals too. A shift with the hole comes from the cost in total energy of taking an electron from one atom's O 1s, In 3d, Ga 2p or Zn 2p shell and out of the cell, while the valence electrons relax, without spin, and the atoms and the other core electrons are held. That cost less the 1s level's depth is set against its mean over eight O, or two atoms of that metal, drawn at random from the perfect cell, and the difference is added to the initial-state shift. A defect's cell is aligned with the perfect one on the levels of the half of the atoms that lie furthest from the defect. The atoms described are any hydroxyl's O, the nearest metal to any H on metal and, where electrons are trapped, the nearby metal or pair of metals whose spheres gain most s electrons in r²SCAN. Beside an H, those must also match the metals that hold the electrons in our DFT code. If that leaves no O or no metal, the most changed one is added, which is that within 4 Å whose 1s level the defect moves most, up or down. In, Ga and Zn count as bonded to O within 2.65, 2.35 and 2.5 Å, and to H within 2.45, 2.2 and 2.25, and H to O within 1.3.", "film's_making": "The film is modelled by 7 cubic, periodic and stoichiometric cells of 177 atoms, with no surface and no hydrogen of their own. A learned potential cooled each from a melt, at 30 K/ps from 1,900 to 700 K, at no pressure. Most compositions were cooled more slowly, but those like this one then tend to crystallise. 1 more of this film's cells was dropped for beginning to crystallise. r²SCAN relaxed the cells to zero pressure, though a cube keeps a shear stress of about 1 GPa, and aged them: it put a vacancy (neutral, and +2) or a proton at each O, or a hydride beside each metal atom, relaxed, undid that and relaxed again, and kept any form that was over 0.04 eV lower with no O–O or metal–metal bond. A wider search can still find lower ones. A sputtered or ALD film isn't made so, and its structure may differ.", "known_errors": "An initial-state shift can have the wrong sign beside a defect: in our first 450 or so defects, r²SCAN's hole added 0.4 to 1.0 eV at a hydroxyl, and took 0.3 to 1.0 eV from a metal with trapped electrons, 0.2 ± 0.1 from a hydride's metal and 0.1 ± 0.2 from an O beside a vacancy. Beside a charged defect that was alone, with no free carriers, the shifts would be roughly 0.2 eV higher for each positive charge and lower for each negative one, which can be 100% of them, and that isn't added. The few drawn atoms leave the zero of the shifts with a hole unsure by about 0.04 eV, or 8% of a shift of 0.5 eV. In five defects' cells, a cutoff of 600 eV or four k-points moved r²SCAN's shifts by at most 0.01 eV, or 2% of their mean size. Between gases, such shifts were within about 5% of those of PySCF with all electrons, though each metal had only two or three gases. No larger cell was tried, and no second code has repeated a film.", "lab_check": "Against hydroxyls' measured O 1s shifts in eight crystalline hydroxides and oxyhydroxides, r²SCAN's were 14% (0.16 eV) off on average, mostly too small, which passes our bar of 25%. LAK's and HSE06's were 12% off. In amorphous InGaZnO₄, ZnGa₂O₄ and ZnAl₂O₄, seven separations of O 1s from a metal's line, less the same in that metal's own oxide, were 92% (0.23 eV) off in r²SCAN, which misses that bar, though the sources themselves scatter by 0.1 to 0.3 eV. The shifts of metal–metal bonds in GaSe and InSe had the right sign and were 33% too small, but are too few for a test. No shift at a vacancy or a hydride was checked.", "series": "XPS shifts: added H atoms in amorphous In–Ga–Zn oxide (In:Ga:Zn = 10:1:1)", "cell": {"name": "cell 5, site 95", "atoms_with_no_defect": "In60 Ga6 Zn6 O105", "side_Å": 13.35, "film's_density_g/cm³": 6.57}, "charge": "−1", "hydrogen_is": "a hydroxyl", "atoms_within_4_Å_of_the_defect_or_described_below,_by_their_numbers_in_this_cell,_xyz_in_Å": "H 177: 0.00 0.00 0.00; O 173: 0.44 0.86 -0.23; O 151: -1.08 -1.24 0.53; O 114: -1.53 -0.19 -2.02; In 47: 0.41 2.17 1.52; In 49: 2.25 0.66 -1.46; In 27: -2.06 1.61 -1.06; O 101: 2.63 -1.07 -0.26; In 54: -1.53 -2.16 -1.35; O 91: -0.51 0.81 2.85; In 25: 0.02 -2.65 1.50; In 57: -2.09 -0.31 2.20; O 155: -2.73 1.12 0.79; Ga 60: 2.74 -0.71 1.49; O 119: 0.42 -3.12 -0.81; O 169: 2.26 0.94 2.16; O 113: -0.78 3.22 -0.20; O 95: 1.71 -1.80 2.59; O 128: 1.25 1.87 -2.82; In 29: -0.61 0.71 -3.67; O 75: 2.26 -0.97 -2.95; In 37: 2.32 -2.65 -1.56; In 7: 3.49 2.47 0.40", "about_this_form": ["Its H is bonded as at charge +1, and metals nearby trap the two further electrons. Except in Ga-rich films with no In, such forms nearly always lie over their site's form at +1 in HSE06, even with the Fermi level at the conduction edge.", "The film doesn't go back once this defect is undone, so its changes include a lasting rearrangement."], "atoms": [{"line": "O 1s of atom 173", "is": "a hydroxyl's O", "neighbours_(and_how_many_O_each_metal_has)": "In at 2.19 Å (6 O), In at 2.20 Å (4 O); H at 0.992 Å", "from_the_defect_Å": 0.99, "in_the_perfect_film": "In at 2.08 Å (5 O), In at 2.09 Å (5 O), In at 2.19 Å (5 O), In at 2.39 Å (6 O)", "moved_from_there_Å": 3.78, "initial-state_shift_in_r²SCAN_eV": -0.07, "of_which_the_change_from_the_perfect_film_eV": -0.72, "shift_with_the_hole_eV": {"r²SCAN": 0.53, "LAK": 0.65, "HSE06": 0.49}}, {"line": "In 3d of atom 7", "is": "a metal with a share of the trapped electrons", "neighbours": "O at 2.00, 2.17, 2.30 and 2.65 Å; nearest metal In at 2.88 Å", "from_the_defect_Å": 4.3, "in_the_perfect_film": "O at 1.97, 2.08, 2.09, 2.24 and 2.37 Å; nearest metal In at 3.15 Å", "moved_from_there_Å": 0.56, "s_electrons_gained_in_r²SCAN": 0.12, "initial-state_shift_in_r²SCAN_eV": 0.53, "of_which_the_change_from_the_perfect_film_eV": 0.35, "shift_with_the_hole_eV": {"r²SCAN": -0.07, "LAK": -0.07, "HSE06": -0.06}}, {"line": "In 3d of atom 49", "is": "a metal with a share of the trapped electrons", "neighbours": "O at 2.09, 2.13, 2.20 and 2.20 Å; nearest metal In at 2.88 Å", "from_the_defect_Å": 2.76, "in_the_perfect_film": "O at 2.07, 2.08, 2.09, 2.11 and 2.28 Å; nearest metal In at 3.20 Å", "moved_from_there_Å": 0.7, "s_electrons_gained_in_r²SCAN": 0.06, "initial-state_shift_in_r²SCAN_eV": 0.46, "of_which_the_change_from_the_perfect_film_eV": 0.13, "shift_with_the_hole_eV": {"r²SCAN": -0.06, "LAK": -0.08, "HSE06": -0.06}}], "other_atoms_within_4_Å": {"columns": "the atom (and its neighbours), its distance from the defect in Å, its initial-state shift in r²SCAN, and the change in that from the perfect film, in eV", "rows": ["O 151 (In3) 1.73 -0.55 0.43", "O 114 (In3) 2.54 -0.63 -0.05", "In 47 (6 O, was 5 O) 2.68 -0.32 -0.30", "In 27 (5 O) 2.83 -0.45 -0.05", "O 101 (In2Ga) 2.85 0.10 -0.19", "In 54 (5 O) 2.97 0.37 0.16", "O 91 (In3) 3.01 -0.49 -0.20", "In 25 (6 O) 3.05 -0.01 0.08", "In 57 (6 O) 3.06 -0.39 0.07", "O 155 (In3) 3.06 -0.39 0.08", "Ga 60 (4 O) 3.20 -0.03 -0.07", "O 119 (In4) 3.25 0.33 0.01", "O 169 (In3Ga, was In2Ga) 3.26 -0.33 -0.35", "O 113 (In4) 3.32 -0.08 -0.38", "O 95 (In3Ga) 3.59 0.39 -0.10", "O 128 (In4) 3.61 0.25 -0.19", "In 29 (6 O) 3.78 -0.49 0.09", "O 75 (In3Ga) 3.84 0.29 -0.01", "In 37 (5 O) 3.86 0.25 -0.10"]}, "initial-state_shifts_in_r²SCAN_of_the_cell's_104_O_other_than_a_hydroxyl's": {"mean_change_from_the_perfect_film_of_the_11_within_4_Å_eV": -0.09, "greatest_eV": {"here": 0.79, "at_the_same_sites_in_the_perfect_film": 0.67}, "number_over_+0.8_eV": {"here": 0, "at_the_same_sites_in_the_perfect_film": 0}}, "rough_addition_to_the_shifts_beside_the_defect_if_it_were_alone,_with_no_background_or_free_carriers,_as_a_point_charge_in_the_film's_calculated_static_permittivity_eV": -0.18, "mean_seconds_for_one_hole_on_16_vCPUs,_with_the_last_two_starting_from_r²SCAN's_orbitals": {"the start in PBEsol": 287, "r²SCAN": 423, "LAK": 496, "HSE06": 2763}, "run_times": ["r²SCAN ground state, with core levels and field gradients, in VASP, 2 runs (177 to 178 atoms): 831 to 866 s each on 16 vCPUs (AMD EPYC).", "single points with a core hole in r²SCAN, then LAK, then HSE06, in VASP, 3 runs (178 atoms): 3,354 to 4,990 s each on 16 vCPUs (AMD EPYC, Intel Xeon).", "LAK ground state, with core levels and field gradients, in VASP (178 atoms): 700 s on 16 vCPUs (Intel Xeon).", "HSE06 ground state, with core levels and field gradients, in VASP (178 atoms): 4,061 s on 16 vCPUs (AMD EPYC)."]}